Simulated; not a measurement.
{"formula": "Ir(HF2)F4", "space_group": "C2/m", "property": "refractive index and optical absorption", "method": {"name": "r²SCAN+rVV10 by independent particles, moved to HSE06's gap, without excitons, local fields, phonons or spin–orbit coupling", "program": "dft", "known_error": "We have no test on magnets, and in our tests on 54 other crystals with direct gaps over 1.2 eV, it missed the refractive index measured below the gap by 3% on average."}, "notes": ["Spin–orbit coupling, which is left out, may change the gap and this spectrum.", "The onsets share the error of HSE06's gap. In our one test on a magnet of a 4d or 5d metal HSE06's gap was about 2 eV wider than the measured one, and in 44 magnetic insulators of 3d metals it missed by 0.7 eV on average.", "The remaining notes are on the crystal's structure and ground state.", "Without a U, the gap in r²SCAN+rVV10 of a compound with moments on an open d shell can be several times too narrow.", "The magnetic orders were compared without spin–orbit coupling, which is strong on Ir, and can change which is lowest.", "r²SCAN+rVV10 can choose the wrong magnetic order, or give one to a crystal that really has none."], "caution": "Some of these results are doubtful; see the notes after them.", "values": {"refractive_index_at_long_wavelengths": 1.76, "electronic_permittivity": 3.08, "refractive_index_at_589_nm": 1.75, "refractive_index_at_589_nm_by_polarisation": {"at 19° from c": 1.57, "along b": 1.82, "at 47° from a": 1.86}, "birefringence_at_long_wavelengths": 0.25, "birefringence_at_589_nm": 0.295, "abbe_number": null, "onset_of_direct_absorption_at_1_per_μm_eV": 1.94, "onset_above_band_gap_eV": 0.06, "onset_of_direct_absorption_at_10_per_μm_eV": 2.99, "direct_absorption_at_589_nm_per_μm": 0.15, "efficiency_of_an_ideal_solar_cell_0.5_μm_thick_by_direct_absorption_percent": 10.5}, "structure": {"cell": {"a": 4.995, "b": 8.357, "c": 5.288, "beta": 118.26}, "sites": [["Ir", "2a", 0, 0, 0], ["H", "2c", 0, 0, 0.5], ["F", "4i", 0.1752, 0, 0.7385], ["F", "8j", 0.235, 0.34, 0.7735]], "relaxed_in": "r²SCAN+rVV10", "starting_structure": "a calculated one from the Alexandria database"}, "ground_state": {"method": "r²SCAN+rVV10", "program": "dft", "energy_above_hull_meV_per_atom": 29, "magnetic_order": "antiferromagnetic"}, "notes_on_the_results": {"notes": ["Every transition is moved up by 1.42 eV, which makes the least direct gap 1.94 eV, as in HSE06. The band gap in HSE06 is 1.88 eV, and without phonons nothing is absorbed between the two.", "The transition across r²SCAN+rVV10's least direct gap is forbidden or nearly so: its Kane energy 2|p|²/m is under 0.01 eV. No transition at that point up to 3.0 eV higher has a mean Kane energy of 1 eV.", "Some polarisation reaches 1 per μm at 1.94 eV, but from 2.09 to 2.36 eV none does, and only at 2.52 eV do they all. The first polarisation lies along b and the last at 17° from c, 90° apart. In between, the strongest absorption falls back to 0.00 per μm, at 2.22 eV.", "Up to 9 eV, the mean ε₂, smoothed by 0.1 eV, has peaks of 0.54 at 2.5 eV, 1.1 at 3.1 eV, 5.5 at 5.2 eV and 0.73 at 6.8 eV.", "Light of 589 nm lies above the direct gap, so the index there is the real part of a complex one, which we haven't tested and which can change fast with the wavelength. The mean index doesn't rise from 656 nm to 486, where it is 1.91 and 1.69, so it has no Abbe number.", "Sunlight (AM1.5G) offers 17.4 mA/cm² above the band gap of 1.88 eV, of which a film 500 nm thick on a mirror, with no reflection at its front, absorbs 7.3 by direct transitions. With only the radiative loss of a perfect absorber with that gap, a film's efficiency would be 10.5%. That is as uncertain as the absorption near the edge.", "The shift exceeds the gap that it corrects, so the strength of the absorption near the edge is uncertain. Where that absorption is strong, the index is uncertain too, even at long wavelengths. In a magnet one shift for all transitions is crude, and those within an ion's own shell, which colour many such crystals, are missing. Local fields would lower the index and the absorption most for light polarised perpendicular to its chains. If p, d or f levels of Ir form a band edge, spin–orbit coupling mixes them, which can brighten a weak or forbidden transition, though not one that parity forbids, and can shrink the spread between polarisations.", "A weaker band lies below the main absorption, and the onset at 1 per μm may be either's.", "The remaining notes are on the crystal's structure and ground state.", "By the formula's charges, its Ir has four 5d electrons, and in an octahedron spin–orbit coupling usually leaves such an ion with no moment (J = 0). So the real crystal may well have no moments on Ir, and no order of them. In our tests K₂OsBr₆ and Ba₂YIrO₆ kept their moments even with the coupling, though both are really non-magnetic (Warzanowski et al., doi:10.1103/PhysRevB.108.125120, 2023; and Hammerath et al., arXiv:1707.06027, 2017)."]}, "run_times": {"this_property": ["HSE06 single point with band energies (16 atoms, 50 k-points, bands at 6 k-points, spin-polarised): 44 s on 16 vCPUs (Intel Xeon).", "r²SCAN+rVV10 single point with independent-particle optics (16 atoms, 256 k-points, 115 bands, k·p interpolation between the k-points, spin-polarised): 52 s on 16 vCPUs (Intel Xeon).", "r²SCAN+rVV10 single point with independent-particle optics (16 atoms, 256 k-points, 1 k-point for the optics, 31 empty bands, spin-polarised): 44 s on 16 vCPUs (Intel Xeon).", "Together these used 37 vCPU-minutes."]}}